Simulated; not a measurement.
{"formula": "ZrCl2", "space_group": "P-1", "property": "orbital make-up of the electronic states", "method": {"name": "r²SCAN+rVV10, with Löwdin's projections of the states", "program": "our DFT code", "known_error": "In our tests on 61 crystals, our DFT code and VASP agreed within 0.05 eV on a centre and 1 point on a share nine times in ten, but another choice of orbitals often changes a share by 10 to 60% of itself, and typically moves a centre by 0.1 eV, or by 0.3 for an early metal's d and 0.7 for a metal's p."}, "notes": ["Our DFT code projects the states on free atoms' orbitals, made orthogonal by Löwdin's method, and our own script averages over energy, so counts and shares are approximate.", "A shell's centre is the mean energy of the middle 80% of its filled states, over all its element's atoms, and its marks are the means around their 10% and 90% points. Its count includes its share of the bonds, so a formally empty shell has one too.", "Energies are from the valence-band top, and states are counted down to −17 eV. A shell may have gaps between its marks, so its centre is a mean and needn't be a level. Weight in a distant band can pull a mark far out, and the centre too.", "The shares of the highest filled and the lowest empty state are means over any states that are degenerate with them. Those within 0.3 eV can differ, since a flatter band nearby can outweigh that state.", "The rest of the states lies in shells that aren't named, such as most elements' outer s, or in no orbital, as between the atoms. Most metals' empty p shells aren't projected on, so their neighbours' counts and shares take in part of that weight.", "The remaining notes are on the crystal's structure and ground state.", "The crystal lies 77 meV per atom above another structure of this formula, a measured one (COD 1530902) in space group R3m.", "r²SCAN+rVV10 can choose the wrong magnetic order, or give one to a crystal that really has none."], "caution": "The crystal's structure or ground state is in some doubt; see the notes after the results.", "structure": {"cell": {"a": 7.891, "b": 8.072, "c": 8.145, "alpha": 107.72, "beta": 107.89, "gamma": 107.04}, "sites": [["Zr", "2i", 0.0358, 0.1108, 0.3145], ["Zr", "2i", 0.1091, 0.3173, 0.0375], ["Zr", "2i", 0.2796, 0.0323, 0.0955], ["Cl", "2i", 0.0794, 0.2283, 0.6873], ["Cl", "2i", 0.15, 0.4617, 0.3783], ["Cl", "2i", 0.2361, 0.6938, 0.0826], ["Cl", "2i", 0.3172, 0.9246, 0.7797], ["Cl", "2i", 0.3803, 0.1497, 0.4525], ["Cl", "2i", 0.4604, 0.3764, 0.1519]], "relaxed_in": "r²SCAN+rVV10", "starting_structure": "a calculated one from the Materials Project"}, "values": {"filled_shells": {"Zr 4d": {"electrons_per_atom": 2.8, "centre_eV": -2.29, "lower_mark_eV": -6.6, "upper_mark_eV": -0.2}, "Cl 3p": {"electrons_per_atom": 5.4, "centre_eV": -4.87, "lower_mark_eV": -6.3, "upper_mark_eV": -3.6}}, "shares_within_0.3_eV_of_the_valence_band_top_percent": {"Zr 4d": 86, "Cl 3p": 8, "the rest": 6}, "shares_within_0.3_eV_of_the_conduction_band_bottom_percent": {"Zr 4d": 82, "Cl 3p": 11, "the rest": 7}, "shares_of_the_highest_filled_state_percent": {"Zr 4d": 88, "Cl 3p": 10, "the rest": 2}, "shares_of_the_lowest_empty_state_percent": {"Zr 4d": 83, "Cl 3p": 11, "the rest": 6}}, "ground_state": {"method": "r²SCAN+rVV10", "program": "our DFT code", "energy_above_hull_meV_per_atom": 77, "magnetic_order": "antiferromagnetic", "kind_of_order_is_decided_in_this_method": false}, "notes_on_the_results": {"notes": ["The remaining notes are on the crystal's structure and ground state.", "The crystal's relaxation began in space group R-3 with 18 atoms in the primitive cell, and didn't keep that symmetry.", "Against the structure on which the magnetic orders were first compared, the lowest one's relaxation strains the crystal by up to 1.9% and shifts atoms by up to 0.19 Å.", "Where a spin is spread over several atoms, as here, the gap in r²SCAN+rVV10 was typically about half of HSE06's in our tests."]}, "run_times": {"this_property": ["Our DFT code, r²SCAN+rVV10 single point with density of states (18 atoms, 5×5×5 k-mesh, 8×8×8 k-mesh for the density of states, spin-polarised): 9.4 min on 16 vCPUs (AMD EPYC)."]}}